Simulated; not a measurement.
{"material": "amorphous SiO₂/largely crystalline HfO₂ with an oxide layer of 50% Ba and 50% Tl, at 10.9×10¹⁴ cations/cm²", "family": "thinner and thicker dipole layers between amorphous silica and largely crystalline hafnia", "design": {"dopant": "Tl", "codopant": "Ba", "share": 50, "cations": 12}, "added_cations_1e14_per_cm2": {"Ba": 5.44, "Tl": 5.44}, "method": "Learned potentials made this structure. NEP89 quenched the two films, and PET-MAD relaxed them, and then, with every mass set to 25 u, melted the middle of the stack at 5000 K, held it at 3200 K for 4.5 ps, cooled it to 1400 K in 9 ps and then to 100 K, and relaxed it. r²SCAN at 500 eV (PAW, Γ point, dipole correction) then relaxed it for up to 12 steps, towards 0.12 eV/Å. Atoms tagged 0 stayed where the potentials put them, and those tagged 2 moved as one body. The undoped stacks' and crystalline oxides' values were calculated beforehand in the DFT code, with the same PAW files. A threshold shift is the vacuum step of a blank, which is the same stack with a layer of HfO₂, less this stack's. The blank's layer has as many cations as this one. What HSE06 adds to the blank is taken from a blank with eight. No cell was tested for whether bonds still join the silica to the hafnia.", "check_against_measurements": "At this dose the method failed its check. With La, Al and Y, mean shifts from the blank were 0.37 V off, where predicting no shift gives 0.29, though the three came out in the measured order. From the stack with no layer, which wasn't the check's zero, they were 0.20 V off. The measured values were interpolated or scaled from other doses, and the other elements and quantities are unchecked at this one. No measured shift was compared for Ba. No measured shift was compared for Tl.", "limits": "There is no silicon channel, gate metal or fixed charge, and the layer was put at the interface by hand. The potentials have no explicit long-range electrostatics. PET-MAD's energies favour large dipoles more than r²SCAN's do, so it probably exaggerates differences between layers. The slab's free faces can set its gap. The melt's height is fixed by an assumed volume for each oxide, which the added thickness mostly repeats.", "note": "This is one small glass. Its step scatters from glass to glass by 0.6 to 1.2 V, depending on the layer, so only the mean of many is a prediction. A state's shares are as the DFT code divides it among the atoms, and another division would give other shares.", "zero_of_the_shifts": "The blank only adds HfO₂ to HfO₂, which should shift nothing, yet its vacuum step lies 0.41 ± 0.05 V from that of the stack with no layer, for an unknown cause. So the zero of these shifts is unsure by about that much, and those from the blank were mostly more negative than the measured ones.", "threshold_shift_of_all_cells_V": {"mean": -1.543, "standard_error": 0.081, "cells": 124, "mean_from_the_stack_with_no_layer": -1.138}, "r2SCAN": {"vacuum_step_hafnia_less_silica_eV": 0.588, "slab_gap_eV": 2.957, "highest_filled_state_shares": {"O": 0.61, "Si": 0.0, "Hf": 0.04, "Ba": 0.01, "Tl": 0.34}, "lowest_empty_state_shares": {"O": 0.37, "Si": 0.04, "Hf": 0.02, "Ba": 0.16, "Tl": 0.42}, "threshold_shift_V": -2.466, "largest_force_left_eV_per_angstrom": 0.538, "dopants": {"Ba": {"effective_coordination_number": 4.92, "oxygen_bond_angstrom": 2.628, "share_of_its_oxygens_on_Si": 0.5, "share_of_its_oxygens_on_Hf": 0.55}, "Tl": {"effective_coordination_number": 2.55, "oxygen_bond_angstrom": 2.42, "share_of_its_oxygens_on_Si": 0.23, "share_of_its_oxygens_on_Hf": 0.77}}, "Si_O_Si_bridges": 43, "oxygens_on_one_Si": 10, "O_O_bonds": 0}, "structure_from_the_learned_potentials": {"cell_angstrom": [10.5, 10.5, 31.0], "elements": "O O O O O O Si O O O O Si O Si O O O O O O Si Si O O O Si O O Si Si O O Si O O O Si Si O O O Si O Si O Si O O O O O Si Si Si O O Si Si O Si O Si O Si O O O Si O O O Si O O O Hf O O O Hf Hf Hf O O O Hf Hf O O O O O O O O O O O Hf O O Hf O Hf O Hf O O Hf Hf O O Hf O O Hf Hf Hf O O O O O Hf Hf Hf O O O O O O Hf O O O Hf Hf O O Hf Hf O O Ba Tl Tl O O O O O Ba O O Ba Ba Tl Ba Tl Tl Ba O Tl O", "tags": "100011010110110101000100011010111101001101001011100110001101101100100010121122221211212212122221111112212112212121122112222121111212211211122212111111111111111111111", "positions_angstrom": [[0.054, 5.615, 12.745], [0.661, 9.747, 8.209], [6.392, 0.08, 5.944], [7.056, 6.276, 7.834], [9.293, 1.148, 11.793], [6.555, 4.369, 9.629], [3.548, 4.322, 8.456], [5.599, 9.592, 15.136], [1.014, 5.761, 5.586], [1.173, 9.483, 10.672], [6.824, 5.638, 11.912], [2.032, 4.522, 5.885], [4.442, 6.649, 11.612], [7.305, 9.304, 9.896], [0.21, 8.219, 6.091], [8.577, 2.072, 9.476], [8.786, 9.761, 6.934], [3.561, 5.369, 9.65], [6.623, 9.384, 8.358], [3.448, 2.837, 9.103], [7.683, 5.137, 8.765], [5.979, 7.084, 11.904], [4.848, 4.446, 7.487], [6.923, 8.059, 6.009], [3.56, 4.6, 5.233], [10.31, 6.053, 9.533], [4.837, 4.023, 11.615], [0.083, 6.417, 7.998], [1.425, 10.472, 9.432], [8.781, 2.547, 7.958], [9.082, 5.043, 16.852], [2.453, 4.888, 12.058], [4.705, 8.479, 14.393], [5.942, 7.776, 13.349], [0.452, 0.403, 5.831], [0.386, 3.155, 12.022], [10.4, 6.648, 6.387], [6.131, 1.59, 6.512], [0.652, 4.811, 10.124], [8.921, 9.107, 9.985], [1.228, 3.154, 5.436], [0.84, 4.672, 11.759], [7.602, 1.926, 7.071], [0.953, 1.858, 6.397], [0.248, 7.268, 10.438], [5.069, 4.354, 5.88], [8.722, 5.801, 9.792], [6.543, 8.139, 10.778], [7.172, 2.799, 11.611], [2.431, 1.623, 7.007], [10.278, 2.245, 7.451], [0.413, 1.581, 11.697], [8.019, 1.568, 10.89], [3.51, 1.493, 8.199], [5.62, 2.829, 5.56], [5.017, 1.381, 7.665], [8.269, 6.338, 16.303], [6.41, 4.193, 11.226], [8.871, 6.285, 5.901], [3.771, 5.234, 11.236], [0.909, 1.381, 10.088], [7.275, 6.494, 6.242], [8.777, 6.849, 14.85], [10.226, 8.681, 10.978], [2.263, 4.556, 7.497], [8.531, 4.134, 7.826], [7.024, 0.264, 10.682], [10.399, 9.663, 6.764], [6.222, 5.468, 5.487], [3.064, 0.186, 9.008], [9.862, 8.729, 12.494], [7.186, 9.444, 6.823], [0.538, 1.392, 22.122], [4.083, 10.23, 25.754], [2.634, 4.451, 20.936], [9.217, 7.799, 21.58], [9.319, 2.583, 23.753], [7.579, 7.79, 25.709], [7.585, 10.233, 25.757], [5.83, 3.831, 25.337], [5.946, 2.599, 21.443], [7.582, 1.172, 24.232], [3.868, 5.772, 18.078], [7.556, 1.289, 22.104], [4.08, 2.537, 25.704], [1.926, 6.25, 17.621], [4.085, 6.417, 24.231], [9.332, 0.053, 23.943], [4.165, 9.132, 21.617], [4.08, 4.98, 25.762], [7.598, 6.687, 22.101], [2.325, 2.577, 23.752], [0.585, 4.977, 25.767], [9.327, 7.831, 23.751], [5.834, 0.054, 23.94], [6.288, 1.485, 19.817], [0.806, 7.805, 17.232], [5.776, 6.762, 19.942], [2.178, 2.676, 21.664], [6.106, 9.267, 19.863], [2.317, 6.894, 19.957], [5.835, 9.082, 25.329], [5.828, 2.58, 23.749], [4.147, 5.622, 20.118], [7.58, 4.982, 25.766], [9.182, 2.624, 21.7], [7.644, 3.778, 21.351], [0.575, 2.535, 25.707], [9.329, 3.832, 25.341], [5.938, 8.024, 21.53], [5.834, 5.301, 23.947], [4.039, 1.81, 21.976], [7.582, 6.42, 24.237], [4.148, 6.572, 22.048], [7.68, 9.159, 21.785], [2.336, 9.079, 25.33], [0.586, 6.414, 24.234], [0.472, 0.337, 20.093], [9.464, 9.246, 19.972], [2.341, 7.826, 23.745], [7.575, 2.539, 25.71], [4.089, 7.788, 25.702], [9.333, 5.305, 23.955], [2.52, 8.04, 21.692], [4.082, 1.168, 24.229], [0.773, 5.494, 20.505], [8.37, 7.589, 17.377], [9.266, 1.486, 20.047], [0.243, 3.883, 21.521], [0.59, 7.785, 25.701], [7.976, 10.296, 18.062], [2.334, 5.299, 23.944], [9.333, 9.084, 25.335], [0.686, 10.48, 18.188], [0.969, 4.83, 18.598], [0.583, 10.226, 25.76], [7.678, 10.456, 20.169], [9.745, 9.128, 17.607], [5.195, 3.956, 20.166], [2.33, 0.051, 23.941], [0.581, 1.167, 24.234], [2.331, 3.831, 25.337], [0.644, 6.825, 22.136], [5.835, 7.83, 23.745], [3.642, 0.365, 12.059], [6.973, 1.702, 17.368], [0.22, 3.593, 16.396], [1.379, 0.885, 12.725], [1.924, 5.347, 15.903], [1.3, 9.436, 21.194], [6.69, 5.922, 16.41], [9.931, 9.777, 15.76], [8.091, 9.402, 14.145], [9.548, 6.43, 20.138], [4.125, 7.365, 15.403], [0.973, 7.487, 14.327], [5.791, 8.198, 17.525], [1.498, 0.427, 15.825], [7.6, 5.112, 19.162], [2.985, 2.823, 18.128], [4.067, 0.029, 19.659], [4.556, 4.974, 15.566], [1.906, 1.811, 19.902], [8.7, 4.621, 13.842], [3.505, 8.99, 13.45]]}, "structure_after_r2SCAN": {"cell_angstrom": [10.5, 10.5, 31.0], "elements": "O O O O O O Si O O O O Si O Si O O O O O O Si Si O O O Si O O Si Si O O Si O O O Si Si O O O Si O Si O Si O O O O O Si Si Si O O Si Si O Si O Si O Si O O O Si O O O Si O O O Hf O O O Hf Hf Hf O O O Hf Hf O O O O O O O O O O O Hf O O Hf O Hf O Hf O O Hf Hf O O Hf O O Hf Hf Hf O O O O O Hf Hf Hf O O O O O O Hf O O O Hf Hf O O Hf Hf O O Ba Tl Tl O O O O O Ba O O Ba Ba Tl Ba Tl Tl Ba O Tl O", "tags": "100011010110110101000100011010111101001101001011100110001101101100100010121122221211212212122221111112212112212121122112222121111212211211122212111111111111111111111", "positions_angstrom": [[0.33, 5.682, 12.749], [0.661, 9.747, 8.209], [6.392, 0.08, 5.944], [7.056, 6.276, 7.834], [9.368, 1.102, 11.753], [6.587, 4.356, 9.648], [3.548, 4.322, 8.456], [6.024, 10.014, 14.744], [1.014, 5.761, 5.586], [1.131, 9.521, 10.664], [6.869, 5.662, 11.928], [2.032, 4.522, 5.885], [4.464, 6.581, 11.701], [7.27, 9.316, 9.916], [0.21, 8.219, 6.091], [8.594, 2.068, 9.47], [8.786, 9.761, 6.934], [3.654, 5.348, 9.666], [6.623, 9.384, 8.358], [3.448, 2.837, 9.103], [7.683, 5.137, 8.765], [5.995, 7.095, 11.97], [4.848, 4.446, 7.487], [6.923, 8.059, 6.009], [3.56, 4.6, 5.233], [10.326, 6.068, 9.54], [4.949, 3.96, 11.632], [0.083, 6.417, 7.998], [1.442, 10.483, 9.432], [8.781, 2.547, 7.958], [9.855, 5.529, 16.609], [2.549, 4.624, 11.969], [5.034, 8.793, 14.426], [6.007, 7.669, 13.471], [0.452, 0.403, 5.831], [0.281, 3.192, 11.931], [10.4, 6.648, 6.387], [6.131, 1.59, 6.512], [0.729, 4.863, 10.1], [8.878, 9.096, 9.956], [1.228, 3.154, 5.436], [0.927, 4.651, 11.728], [7.602, 1.926, 7.071], [0.953, 1.858, 6.397], [0.228, 7.304, 10.421], [5.069, 4.354, 5.88], [8.742, 5.778, 9.791], [6.49, 8.182, 10.834], [7.3, 2.82, 11.651], [2.431, 1.623, 7.007], [10.278, 2.245, 7.451], [0.471, 1.621, 11.613], [8.074, 1.562, 10.896], [3.51, 1.493, 8.199], [5.62, 2.829, 5.56], [5.017, 1.381, 7.665], [9.01, 6.865, 16.246], [6.515, 4.199, 11.256], [8.871, 6.285, 5.901], [3.86, 5.149, 11.255], [0.901, 1.42, 9.998], [7.275, 6.494, 6.242], [9.306, 7.357, 14.745], [10.198, 8.718, 10.943], [2.263, 4.556, 7.497], [8.531, 4.134, 7.826], [7.031, 0.299, 10.672], [10.399, 9.663, 6.764], [6.222, 5.468, 5.487], [3.064, 0.186, 9.008], [9.87, 8.799, 12.457], [7.186, 9.444, 6.823], [1.553, 2.013, 21.92], [5.108, 10.834, 25.573], [3.621, 5.104, 20.79], [10.226, 8.4, 21.415], [10.345, 3.187, 23.571], [8.605, 8.394, 25.527], [8.611, 10.836, 25.576], [6.856, 4.435, 25.155], [6.968, 3.213, 21.3], [8.607, 1.776, 24.05], [4.809, 6.182, 17.92], [8.59, 1.876, 21.923], [5.106, 3.141, 25.522], [2.988, 6.923, 17.248], [5.111, 7.021, 24.049], [10.358, 0.657, 23.762], [5.198, 9.765, 21.544], [5.105, 5.584, 25.581], [8.614, 7.274, 21.9], [3.351, 3.181, 23.57], [1.611, 5.581, 25.585], [10.353, 8.435, 23.57], [6.86, 0.658, 23.758], [7.331, 2.126, 19.658], [1.682, 8.363, 16.998], [6.739, 7.402, 19.748], [3.174, 3.311, 21.468], [7.093, 9.912, 19.762], [3.374, 7.555, 19.759], [6.86, 9.686, 25.148], [6.854, 3.184, 23.567], [5.13, 6.22, 19.936], [8.606, 5.586, 25.585], [10.219, 3.246, 21.518], [8.649, 4.384, 21.266], [1.601, 3.139, 25.526], [10.355, 4.436, 25.16], [6.93, 8.628, 21.384], [6.859, 5.905, 23.765], [5.034, 2.404, 21.764], [8.608, 7.024, 24.055], [5.168, 7.194, 21.871], [8.695, 9.755, 21.65], [3.362, 9.683, 25.148], [1.612, 7.018, 24.053], [1.493, 0.986, 19.854], [10.489, 9.886, 19.829], [3.367, 8.43, 23.563], [8.6, 3.143, 25.528], [5.115, 8.392, 25.521], [10.359, 5.909, 23.773], [3.545, 8.669, 21.515], [5.108, 1.772, 24.048], [1.804, 6.161, 20.239], [9.25, 8.094, 17.308], [10.263, 2.114, 19.842], [1.222, 4.519, 21.218], [1.616, 8.389, 25.52], [8.898, 10.838, 17.914], [3.359, 5.903, 23.763], [10.359, 9.688, 25.153], [1.585, 11.077, 17.934], [1.987, 5.558, 18.334], [1.609, 10.83, 25.578], [8.687, 11.069, 20.062], [10.63, 9.627, 17.51], [6.207, 4.573, 20.058], [3.356, 0.655, 23.759], [1.607, 1.771, 24.052], [3.357, 4.435, 25.155], [1.671, 7.465, 21.929], [6.86, 8.434, 23.563], [3.966, 0.836, 12.46], [8.042, 2.358, 17.33], [1.189, 4.163, 16.44], [1.539, 1.007, 12.59], [2.782, 5.873, 15.636], [2.447, 10.125, 20.897], [7.446, 6.506, 16.465], [10.64, 10.232, 15.62], [8.614, 9.871, 14.22], [10.572, 7.105, 19.925], [4.618, 7.944, 15.728], [1.387, 7.824, 14.155], [6.656, 8.807, 17.511], [2.193, 0.872, 15.623], [8.593, 5.741, 19.125], [4.117, 3.366, 17.912], [5.037, 0.685, 19.614], [5.492, 5.521, 15.454], [2.87, 2.506, 19.667], [8.97, 5.013, 13.951], [3.769, 9.172, 13.499]]}, "run_times": ["melt and quench of 2 cells with the learned potential PET-MAD, 64 runs (165 atoms): 3,746 to 5,618 s each on 4 vCPUs (AMD EPYC).", "r²SCAN relaxation, 124 runs (165 atoms): 135 to 843 s each on 16 vCPUs (AMD EPYC, Intel Xeon).", "HSE06 single point, 4 runs (165 atoms): 507 to 550 s each on 16 vCPUs (AMD EPYC)."]}